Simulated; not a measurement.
{"formula": "Y2VO4(PO4)", "space_group": "I-4m2", "property": "Seebeck coefficient against doping and temperature", "of": {"carriers": "electrons"}, "method": {"name": "Boltzmann equation at a constant relaxation time, on HSE06's bands with spin–orbit coupling, as our own script fitted them to its levels and r²SCAN's", "program": "The DFT code and BoltzTraP2 26.3.1", "known_error": "In our only tests with gaps over 1 eV in r²SCAN, on three oxides and TiCoSb, whose gaps reach 2.2 eV, it fell short of all 14 measured coefficients, typically by a third."}, "notes": ["BoltzTraP2 interpolated the bands from 77 k-points that symmetry leaves distinct, and misses further points near the edges by about 1 meV.", "Each mass is that of one parabolic band with as many electrons and the same conductivity or Seebeck coefficient.", "The values without an axis are for grains of all orientations side by side.", "While one sign of carrier conducts, the coefficient depends on how the relaxation time changes with energy, and not on its length. The second set of values has scattering in proportion to the density of states, which in doped crystals missed measurements by more, nearly always falling short, and sometimes had the wrong sign.", "The highest power factor is sought among the dopings of 10¹⁷ to 10²¹ per cm³ that give the coefficient the carriers' own sign, and leave the Fermi level within 0.5 eV of the gap.", "Doping only moves the Fermi level in the static crystal's bands, which is crude at 10²¹ per cm³. Phonon drag and polarons are left out, and whether the crystal can be so doped or so heated isn't calculated.", "The remaining notes are on the crystal's structure and ground state.", "In our tests on thirteen oxides of pentavalent V, the gap in r²SCAN was from 13% narrower than the measured one to 30% wider, and more often wider."], "structure": {"cell": {"a": 7.03, "c": 6.154}, "sites": [["Y", "2a", 0, 0, 0], ["Y", "2c", 0, 0.5, 0.25], ["V", "2b", 0, 0, 0.5], ["P", "2d", 0, 0.5, 0.75], ["O", "8i", 0.1846, 0, 0.6786], ["O", "8i", 0.3275, 0, 0.0938]], "relaxed_in": "r²SCAN", "starting_structure": "a calculated one, made by putting other elements into a structure from the Materials Project or the Crystallography Open Database and relaxing it with the learned potential PET-OMat"}, "values": {"net_doping_per_cm3": [1e+18, 1e+19, 1e+20, 1e+21], "seebeck_coefficient_microvolt_per_K": {"300 K": [-564, -367, -181, -53], "600 K": [-656, -458, -264, -97], "900 K": [-710, -512, -315, -133]}, "seebeck_coefficient_with_scattering_by_density_of_states_microvolt_per_K": {"300 K": [-509, -313, -134, -19], "600 K": [-598, -400, -207, -43], "900 K": [-651, -453, -257, -75]}, "seebeck_coefficient_by_axis_microvolt_per_K": {"a": {"300 K": [-565, -368, -182, -54], "600 K": [-656, -458, -264, -95], "900 K": [-708, -510, -313, -129]}, "c": {"300 K": [-563, -366, -179, -51], "600 K": [-655, -457, -263, -100], "900 K": [-714, -516, -320, -143]}}, "conductivity_over_relaxation_time_1e18_per_ohm_m_s": {"300 K": [0.015, 0.15, 1.5, 12], "600 K": [0.013, 0.13, 1.3, 10], "900 K": [0.01, 0.1, 1.0, 8.0]}, "conductivity_over_relaxation_time_by_axis_1e18_per_ohm_m_s": {"a": {"300 K": [0.015, 0.15, 1.5, 12], "600 K": [0.014, 0.14, 1.3, 11], "900 K": [0.011, 0.1, 1.0, 8.1]}, "c": {"300 K": [0.015, 0.15, 1.4, 11], "600 K": [0.013, 0.13, 1.2, 9.7], "900 K": [0.0098, 0.098, 0.95, 7.7]}}, "fermi_level_above_the_conduction_band_bottom_eV": {"300 K": [-0.1, -0.04, 0.03, 0.18], "600 K": [-0.27, -0.15, -0.02, 0.16], "900 K": [-0.47, -0.29, -0.1, 0.11]}, "conductivity_mass_in_electron_masses": {"300 K": [1.9, 1.9, 1.9, 2.3], "600 K": [2.1, 2.1, 2.2, 2.7], "900 K": [2.7, 2.7, 2.8, 3.5]}, "seebeck_mass_in_electron_masses": {"300 K": [1.7, 1.7, 1.7, 1.8], "600 K": [1.8, 1.8, 1.8, 1.7], "900 K": [1.8, 1.8, 1.8, 1.7]}, "highest_power_factor_over_relaxation_time_1e10_W_per_m_K2_s": {"300 K": 5.1, "600 K": 12, "900 K": 15}, "doping_at_that_power_factor_per_cm3": {"300 K": 2e+20, "600 K": 4e+20, "900 K": 6e+20}, "seebeck_coefficient_at_that_power_factor_microvolt_per_K": {"300 K": -138, "600 K": -157, "900 K": -176}, "gap_of_these_bands_eV": 4.67}, "ground_state": {"method": "r²SCAN", "program": "dft", "energy_above_hull_meV_per_atom": 6, "magnetic_order": "none"}, "notes_on_the_results": {"notes": ["The bands are r²SCAN's, corrected by a fit to HSE06's own levels at 49 k-points. Near the edges the fit misses a point that is left out of it by about 1 meV, on average.", "The bands have a gap of 4.67 eV, against a gap of 3.43 eV in r²SCAN with spin–orbit coupling.", "Within 0.3 eV of their bottom, the conduction bands have minima at Γ (one valley)."]}, "run_times": {"this_property": ["r²SCAN+SOC single point with band energies, 2 runs (12 atoms, 4×4×4 k-mesh): 13 s (bands at 36 k-points) and 17 s (bands at 61 k-points) on 16 vCPUs (AMD EPYC).", "r²SCAN+SOC single point with band energies, 2 runs (12 atoms, 4×4×4 k-mesh): 16 s (bands at 4 k-points) and 19 s (bands at 6 k-points) on 4 vCPUs (AMD EPYC).", "Gaussian-process model of a hybrid's correction to the bands, 3 runs: 1 to 2 s each on 4 vCPUs (AMD EPYC), summing to 4 s.", "HSE06+SOC single point with band energies, 2 runs (12 atoms, 3×3×3 k-mesh, light settings): 63 s (bands at 19 k-points) and 1.7 min (bands at 24 k-points) on 16 vCPUs (AMD EPYC).", "BoltzTraP2, band interpolation and Boltzmann transport (12 atoms, 18 bands, 77 irreducible k-points): 8 s on 4 vCPUs (AMD EPYC).", "BoltzTraP2, band interpolation and search for valleys (12 atoms, 18 bands, 77 irreducible k-points): 3 s on 4 vCPUs (AMD EPYC).", "Together these used 55 vCPU-minutes."]}}